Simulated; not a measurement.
{"formula": "RaSr3Cl8", "space_group": "I4/mmm", "property": "relaxed structure and formation energy", "method": {"name": "r²SCAN+rVV10", "program": "dft", "known_error": "On compounds with a large volume per atom in our tests, it missed measured formation enthalpies by 0.06 eV per atom and volumes by 1.7% on average."}, "notes": ["A learned potential took the relaxation's first steps, and DFT finished it. No distortion of lower symmetry was looked for, except any that an order of spins or orbitals brings, so the crystal may be unstable against one.", "The values with spin–orbit coupling rest on a further run, with no atom moved. All the others leave it out.", "The hull is built from a list of measured and predicted phases of these elements, in the same method. Most of those were relaxed by a learned potential and then loosely by DFT, which in a few left the potential's cell as it was.", "A label such as Sr1 counts that element's sites, in the structure's order.", "The formation energy is relative to bcc Ra, fcc Sr (ferromagnetic in r²SCAN+rVV10, unlike the real metal; the moments lower that metal by about 8 meV per Sr atom) and Cl₂ molecules.", "Our list of phases has no other structure of this formula, so none was compared.", "Nearly all the compounds of Ra from which the hull is built are copies of like elements' compounds, so a missing competing phase is likelier than usual.", "Radium has no stable isotope, so this crystal is radioactive.", "The gap of a halide in r²SCAN+rVV10 is typically 25 to 35% too narrow, by our tests."], "structure": {"cell": {"a": 7.093, "c": 14.165}, "sites": [["Ra", "2a", 0, 0, 0], ["Sr", "2b", 0, 0, 0.5], ["Sr", "4d", 0, 0.5, 0.25], ["Cl", "16m", 0.2414, 0.2414, 0.371]], "relaxed_in": "r²SCAN+rVV10", "before_relaxation": {"source": "a guess, made by putting other elements into another crystal's structure, with its cell estimated from like compounds, by learned potentials and a fit to DFT's volumes", "space_group": "I4/mmm", "cell": {"a": 7.104, "c": 14.205}, "sites": [["Ra", "2a", 0, 0, 0], ["Sr", "2b", 0, 0, 0.5], ["Sr", "4d", 0, 0.5, 0.25], ["Cl", "16m", 0.24, 0.24, 0.3703]]}}, "values": {"formation_energy_eV_per_atom": -2.917, "energy_above_hull_meV_per_atom": 25, "cohesive_energy_eV_per_atom": 4.42, "band_gap_eV": 5.67, "gap_is_direct": true, "least_direct_gap_eV": 5.67, "density_g_per_cm3": 3.6, "volume_Å3_per_atom": 29.69, "magnetic_order": "none", "formation_energy_with_spin_orbit_eV_per_atom": -2.916, "band_gap_with_spin_orbit_eV": 5.67, "least_direct_gap_with_spin_orbit_eV": 5.67, "dimensions_of_bonding": 3, "is_polar": false, "nearest_neighbours_Å": {"Sr–Cl": 3.03, "Ra–Cl": 3.17}, "neighbours": {"Ra": "8 Cl at 3.17 Å [RaCl₈ cube]", "Sr1": "8 Cl at 3.03 Å [SrCl₈ cube]", "Sr2": "8 Cl at 3.04 Å [SrCl₈ cube]", "Cl": "3 Sr (1 at 3.03 and 2 at 3.04 Å) and 1 Ra at 3.17 Å"}, "lowest_mixture_of_other_formulas": [{"formula": "SrCl2", "space_group": "Pnma", "share_of_atoms": 0.625, "formation_energy_eV_per_atom": -2.932, "structure_is_by_analogy": true}, {"formula": "Ra2SrCl6", "space_group": "P-62m", "share_of_atoms": 0.375, "formation_energy_eV_per_atom": -2.959, "structure_is_by_analogy": true}], "energy_above_that_mixture_meV_per_atom": 25}, "notes_on_the_results": {"notes": ["Through its 8 Cl, Ra shares edges with 12 Sr. Through its 8 Cl, each Sr shares edges with 4 Ra and 8 Sr.", "The SrCl₂ in the mixture lies 9 meV per atom below a measured form, which is in space group Fm-3m (COD 1541509).", "The relaxed crystal is itself among the listed phases, one built by analogy with a form of BaSr₃Cl₈.", "No moments survive from a start with parallel spins.", "The band gap is direct, at Γ."]}, "run_times": {"relaxation_and_ground_state": ["The learned potential PET-MAD, first guess at the structure, which DFT may not use (12 atoms): 11 s on 4 vCPUs (AMD EPYC).", "r²SCAN+rVV10 single point, 3 runs (12 atoms): from 35 s (16 k-points) to 97 s (32 k-points, spin-polarised) on 4 vCPUs (Intel Xeon), summing to 3.0 min.", "r²SCAN+rVV10 relaxation (12 atoms, 32 k-points, 4 steps): 2.1 min on 4 vCPUs (Intel Xeon).", "r²SCAN+rVV10 single point with band energies (12 atoms, 32 k-points, bands at 40 k-points): 12 s on 16 vCPUs (Intel Xeon).", "r²SCAN+rVV10 single point with band energies (12 atoms, 32 k-points, bands at 16 k-points): 46 s on 4 vCPUs (Intel Xeon).", "r²SCAN+rVV10+SOC single point with band energies (12 atoms, 16 k-points, bands at 7 k-points): 43 s on 16 vCPUs (Intel Xeon).", "Together these used 39 vCPU-minutes."]}}